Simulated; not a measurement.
{"subject": "Segregation of O as an interstitial to the (112)[1-10] symmetric tilt boundary of MoSi2 (C11b)", "series": ["Guests as interstitials at the (112)[1-10] symmetric tilt boundary of MoSi2 (C11b), in which the guest changes", "O as an interstitial at the grain boundaries of MoSi2 (C11b), in which the boundary changes"], "method": "Plane-wave PAW r²SCAN in our DFT code, at a cutoff of 540 eV, with no spin–orbit coupling, zero-point energy or entropy. The periodic cell has 168 sites and one guest for every 0.82 nm² of the boundary, 9.1 Å from its images. Its size is fixed, and its second boundary, whose atoms are held, is 14.1 Å away. The learned potential PET-MAD proposed forms at the boundary from 57 starts. r²SCAN relaxed 9 of those forms, mostly the likeliest to be lowest. The perfect crystal, in a cell of 81 sites, was searched likewise. The potential also started the guest on the host's sites, with that atom pushed into a hole or onto the face, and in further holes. Forms that DFT found lower from those are included. Throughout, the perfect crystal included, the guest is an added atom. It may prefer another sort of site, which isn't compared here. A guest beside a vacancy wasn't tried, and a large one may lie lower there. Relaxations ran to 0.015 eV/Å, looser than the program's default, on 5 k-points with a Gaussian smearing of 0.25 eV. Each energy is a single point on 24 k-points, at a smearing of 0.15 eV, with a search for lower electronic states, extrapolated to no smearing. In those the program solves a few k-points and interpolates to the rest, which isn't its default, and the search's trials take a coarser mesh. The other cells' meshes are about as dense. The other methods are such single points on r²SCAN's lowest structures, scaled to their own volume of MoSi2: PBEsol (510 eV, lengths × 0.9978) and RPBE (510 eV, lengths × 1.0101). Neighbours are an element's atoms up to 1.25 times as far as its nearest. A segregation energy is a form's energy less that of the guest's lowest form in the perfect crystal, so a negative one means that the boundary binds it. The perfect crystal's lowest form was also relaxed in r²SCAN in a cell of 432 sites. That changes its lowest energy by -0.08 eV in r²SCAN, -0.08 eV in PBEsol and -0.08 eV in RPBE, and the segregation energies count from there. Whether the guest would dissolve or precipitate isn't tested.", "known_errors": "In our tests on 6 cases in conducting compounds, twice the area moved the lowest segregation energy by 0.03 eV on average (3% of the mean size, and at most 0.05 eV), and the change in the work of separation by 0.02 eV on average (2% of the mean size, and at most 0.03 eV). Harder searches on other potentials found a form over 0.05 eV lower, in the bulk or at the boundary, in 1 of 20 random cases, and on the faces in 1 of 20. The wider cells were of NiAl, RuAl and TiN, the searches were in those, ZrN and TaN, and neither had a silicide or an antisite. An added guest in a conducting compound has many forms. In MoSi2 and WSi2 a defect's energy can converge slowly with the cell's size. So a weak binding's sign may differ at a lower coverage. ", "lab_check": "Too few measurements could be compared to pass or fail our segregation energies in conducting compounds. Against the only one, a loosely measured free energy in NiAl, r²SCAN bound the guest too strongly, by 438% of the measured size.", "clean_boundary": {"method": "r²SCAN", "crystal": "C11b", "disorientation_deg": 60.05, "energy_J_m2": 1.623, "excess_volume_A": 0.39, "work_of_separation_J_m2": 3.45, "roomiest_hole_radius_A": 2.3, "roomiest_hole_radius_in_the_bulk_A": 1.73, "repeat_in_coincidence_cells": 1, "found_by": "A search of 1,605 trials on interatomic potentials, ranked by the learned PET-MAD, varied the grains' slide, the boundary's number of atoms and its repeat, at the crystal's composition. r²SCAN relaxed the lowest candidates, and this is the lowest of those that ended soundly, or the simplest that ties with it."}, "in_the_perfect_crystal": [{"form": "interstitial", "r²SCAN": {"nearest_site_of_the_clean_cell_A": 1.65, "guest_to_neighbours_A": {"Si": [1.79, 1.79], "Mo": [2.04, 2.04]}, "guest_Voronoi_volume_A3": 8.7, "largest_move_of_the_host_A": 0.22, "guest_Bader_charge_e": -1.67}}, {"form": "interstitial", "r²SCAN": {"nearest_site_of_the_clean_cell_A": 1.19, "guest_to_neighbours_A": {"Si": [1.6, 1.74], "Mo": [1.98]}, "guest_Voronoi_volume_A3": 9.4, "largest_move_of_the_host_A": 0.45, "guest_Bader_charge_e": -1.73, "above_the_lowest_eV": 0.14}}], "at_the_boundary": [{"form": "near a site of Si, whose atom it has pushed into a hole, 1.0 Å from the plane", "such_places_per_nm2": 9.78, "r²SCAN": {"site_without_the_guest": {"neighbours": "4 Si at a mean 2.48 Å and 4 Mo at a mean 2.62 Å", "Voronoi_volume_A3": 13.9}, "guest_to_the_pushed_atom_A": 3.04, "guest_off_that_site_A": 0.98, "guest_to_neighbours_A": {"Si": [1.71, 1.79], "Mo": [2.07]}, "guest_Voronoi_volume_A3": 12.3, "largest_move_of_the_host_but_for_the_pushed_atom_A": 0.63, "guest_Bader_charge_e": -1.65, "segregation_energy_eV": -1.94}}, {"form": "interstitial, on the plane", "such_places_per_nm2": 9.78, "r²SCAN": {"nearest_site_of_the_clean_cell_A": 1.33, "guest_to_neighbours_A": {"Si": [1.67, 1.67], "Mo": [2.11]}, "guest_Voronoi_volume_A3": 11.5, "largest_move_of_the_host_A": 0.43, "guest_Bader_charge_e": -1.73, "segregation_energy_eV": -1.81}}, {"form": "interstitial, 0.8 Å from the plane", "such_places_per_nm2": 19.56, "r²SCAN": {"nearest_site_of_the_clean_cell_A": 1.42, "guest_to_neighbours_A": {"Si": [1.67], "Mo": [2.07, 2.08]}, "guest_Voronoi_volume_A3": 11.7, "largest_move_of_the_host_A": 0.25, "guest_Bader_charge_e": -1.5, "segregation_energy_eV": -1.75}}, {"form": "interstitial, 0.9 Å from the plane", "such_places_per_nm2": 19.56, "r²SCAN": {"nearest_site_of_the_clean_cell_A": 1.51, "guest_to_neighbours_A": {"Si": [1.69, 1.73], "Mo": [2.07]}, "guest_Voronoi_volume_A3": 11.9, "largest_move_of_the_host_A": 0.31, "guest_Bader_charge_e": -1.66, "segregation_energy_eV": -1.69}}, {"form": "interstitial, 1.4 Å from the plane", "such_places_per_nm2": 9.78, "r²SCAN": {"nearest_site_of_the_clean_cell_A": 1.36, "guest_to_neighbours_A": {"Si": [1.64, 1.76], "Mo": [2.01]}, "guest_Voronoi_volume_A3": 9.9, "largest_move_of_the_host_A": 0.33, "guest_Bader_charge_e": -1.7, "segregation_energy_eV": -1.57}}, {"form": "interstitial, 1.4 Å from the plane", "such_places_per_nm2": 19.56, "r²SCAN": {"nearest_site_of_the_clean_cell_A": 1.63, "guest_to_neighbours_A": {"Si": [1.78, 1.79], "Mo": [2.08, 2.09]}, "guest_Voronoi_volume_A3": 10.1, "largest_move_of_the_host_A": 0.34, "guest_Bader_charge_e": -1.64, "segregation_energy_eV": -1.41}}], "lowest_form": {"segregation_energy_eV": {"r²SCAN": -1.94, "PBEsol": -1.81, "RPBE": -1.76}, "agreement": "The methods agree on the sign. In r²SCAN, PBEsol and RPBE the boundary binds the guest. They span 0.18 eV, or 9% of the largest.", "second_code": "On the same structures and the relaxations' k-points, VASP's r²SCAN differs from our DFT code's by +0.009 eV, or 0.5% of the value."}, "cohesion": {"method": "The cell is parted at the weakest cut that was found for the clean boundary (others may be as weak) by 13 Å of vacuum, with a dipole correction, and relaxed. The change in the work of separation is the guest's energy on the faces less that in its lowest form at the boundary (Rice and Wang's measure), so a positive one strengthens it and a negative one embrittles it. This is ideal brittle parting, with no plasticity, and it matters only as far as the guest gathers there. r²SCAN relaxed 4 of the potential's forms on the faces.", "lab_check": "Too few measurements could be compared to pass or fail our changes to cohesion in conducting compounds. r²SCAN had the right sign for 0 of 2 guests that mechanical tests find to strengthen NiAl's boundaries, or for 2 of 2 with the guest left where the cut finds it. No other compound was checked.", "with_the_guest_in_its_lowest_form_on_or_just_under_either_face": {"form": "added, 0.8 Å beyond the outermost plane of a face that ends in Si", "r²SCAN": {"guest_to_neighbours_A": {"Si": [1.62], "Mo": [2.02]}, "largest_move_of_the_host_A": 0.32, "guest_Bader_charge_e": -1.42, "change_in_work_function_eV": 0.13, "segregation_energy_eV": -4.57}, "change_in_work_of_separation_eV_per_guest": {"r²SCAN": -2.63, "PBEsol": -2.55, "RPBE": -2.69}, "at_this_coverage": {"r²SCAN": {"J_m2": -0.51, "percent_of_the_clean_work": -14.9}}, "agreement": "The methods agree on the sign. In r²SCAN, PBEsol and RPBE it lowers the work of separation of the boundary. They span 0.14 eV, or 5% of the largest."}, "with_the_guest_left_where_that_cut_finds_it": {"form": "added, 0.2 Å beyond the outermost plane of a face that ends in Si", "r²SCAN": {"guest_to_neighbours_A": {"Si": [1.74, 1.86], "Mo": [2.13]}, "largest_move_of_the_host_A": 0.17, "guest_Bader_charge_e": -1.58, "change_in_work_function_eV": 0.01, "segregation_energy_eV": -3.76}, "change_in_work_of_separation_eV_per_guest": {"r²SCAN": -1.83, "PBEsol": -1.81, "RPBE": -1.89}, "at_this_coverage": {"r²SCAN": {"J_m2": -0.36, "percent_of_the_clean_work": -10.4}}, "agreement": "The methods agree on the sign. In r²SCAN, PBEsol and RPBE it lowers the work of this parting, which isn't the easiest. They span 0.08 eV, or 4% of the largest."}}, "structure": {"about": "The lowest form at the boundary, relaxed in r²SCAN, in Å, from the guest outwards. The boundary is normal to z.", "cell": [[9.056, 0.0, 0.0], [4.528, 9.035, 0.0], [0.0, 0.0, 28.2]], "atoms": "O 0.00 0.00 0.00; Si 0.41 -0.56 1.56; Si -1.73 0.37 -0.30; Mo 0.57 1.56 -1.23; Si 0.51 -0.81 -2.57; Si 2.81 0.45 -0.38; Mo -1.96 -1.95 1.09; Si -1.84 0.41 2.36; Si 0.40 -2.86 0.95; Si -1.75 -1.88 -1.75; Mo -1.83 2.67 1.00; Mo 0.51 -3.12 -1.31; Mo 2.75 -1.88 1.01; Mo 0.44 1.47 3.17; Mo -1.75 0.36 -3.07; Si 2.68 0.42 2.32; Si -1.75 2.59 -1.74; Si 0.49 3.69 -0.15; Si 2.72 -1.86 -1.74; Mo 2.72 2.66 1.00; Si 0.51 1.49 -3.75; Si -4.03 -0.83 -0.15; Mo 2.76 0.35 -3.12; Si 2.77 2.63 -1.80; Si 0.42 3.65 2.11; Mo 0.44 -3.09 3.24; Si -1.84 -4.10 -0.40; Si 0.44 -0.79 4.45; Si 0.50 3.74 -2.59; Si -1.83 -1.91 3.76; Si -4.12 -0.85 2.14; Si -4.03 -0.78 -2.57; Si -1.83 2.60 3.75; Si 0.50 -3.06 -3.87; Si 2.70 -1.90 3.75; Si -1.77 -1.88 -4.42; Si -1.89 -4.14 2.40; Mo 0.50 -0.77 -5.11; Mo -4.05 -3.03 -1.21; Si 2.71 2.60 3.74; Mo 5.02 1.48 -1.24; Mo -1.82 0.34 5.08; Si -1.76 2.63 -4.42; Mo -1.76 -4.14 -3.12; Si 2.77 -1.89 -4.42; Mo 2.70 0.34 5.07; Si 2.77 2.63 -4.44; Si 0.44 3.72 4.55; Si 0.45 1.45 5.72; Si -1.76 0.34 -5.72; Mo -4.10 -3.06 3.21; Mo 4.97 1.47 3.21; Si -4.09 -0.79 4.56; Si 5.01 3.65 -0.16; Si -4.03 -3.04 -3.76; Mo 0.50 3.75 -5.12; Si 2.76 0.35 -5.73; Si 5.03 1.48 -3.76; Si 4.98 3.64 2.12; Mo -4.02 -0.77 -5.10; Si 0.44 -3.06 5.81; Si 0.50 1.50 -6.42; Si 5.04 3.74 -2.57; Mo -1.82 -4.17 5.10; Si -1.82 -1.90 6.40; Mo 0.45 -0.79 7.06; Si 0.50 -3.02 -6.44; Si -1.82 2.61 6.40; Si 2.71 -1.90 6.40; Si -1.77 -4.17 -5.73; Si 2.71 2.61 6.40; Mo -1.77 -1.90 -7.03; Si -6.27 -4.10 -0.40; Si -4.09 -3.06 5.74; Si 4.97 3.74 4.54; Mo -1.77 2.61 -7.03; Si 4.97 1.46 5.74; Si 0.49 -0.79 -7.71; Mo 2.76 -1.90 -7.03; Si -6.30 -4.11 2.38; Si -1.81 0.33 7.70; Mo 2.76 2.61 -7.03; Mo 0.45 3.73 7.08; Mo 5.03 3.74 -5.12; Mo -6.29 -4.16 -3.12; Si -4.03 -3.02 -6.42; Si 2.71 0.33 7.69; Mo -4.08 -0.79 7.08; Si 5.02 1.49 -6.42; Si 0.45 1.48 8.38; Si -1.77 0.36 -8.38; Si 0.49 3.73 -7.71; Si -4.04 -0.79 -7.71; Si 2.75 0.36 -8.38; Si 0.45 -3.03 8.40; Si -1.82 -4.18 7.70; Mo -6.35 -4.17 5.10; Mo 0.49 1.48 -9.03; Mo -1.81 -1.91 9.00; Mo 4.98 3.73 7.09; Si -6.29 -4.17 -5.73; Si -1.77 -4.16 -8.38; Mo -1.81 2.60 9.00; Mo 0.49 -3.04 -9.03; Mo 2.72 -1.91 9.00; Si 0.46 -0.80 9.67; Mo 2.72 2.60 9.00; Si -4.07 -3.04 8.39; Si 4.98 1.48 8.39; Si -1.78 -1.90 -9.56; Si 5.02 3.73 -7.71; Si -1.78 2.61 -9.56; Si 2.75 -1.90 -9.56; Si 2.75 2.61 -9.56; Mo -4.04 -3.04 -9.03; Si 0.46 3.72 9.68; Si 0.48 -0.78 -10.37; Mo 5.02 1.48 -9.03; Si -1.80 0.35 10.35; Si -4.07 -0.80 9.68; Si 2.72 0.35 10.34; Si -6.34 -4.18 7.70; Si 0.48 3.73 -10.37; Mo -1.78 0.35 -10.92; Mo 0.46 1.47 11.00; Si -4.04 -0.78 -10.37; Mo 2.75 0.35 -10.92; Si -6.30 -4.16 -8.38; Si -1.81 -4.17 10.35; Mo 0.46 -3.05 11.00; Si 4.98 3.72 9.68; Mo -1.78 -4.17 -10.92; Si -1.80 -1.91 11.53; Si 0.47 1.39 -11.77; Si -1.80 2.61 11.53; Si 2.73 -1.91 11.53; Si 5.01 3.73 -10.37; Mo -4.07 -3.05 11.00; Si 2.73 2.61 11.53; Mo 4.99 1.47 11.00; Si 0.48 -3.13 -11.77; Si -1.79 -1.85 -11.99; Si 0.47 -0.79 12.34; Si -1.79 2.67 -11.99; Si 2.74 -1.85 -11.99; Si 2.74 2.67 -11.99; Si -6.33 -4.17 10.35; Si -4.05 -3.13 -11.77; Si 5.00 1.39 -11.77; Si 0.47 3.73 12.34; Mo -1.80 0.35 12.88; Si -4.06 -0.79 12.34; Mo 0.48 -0.83 -13.12; Mo 2.73 0.35 12.88; Mo -6.31 -4.17 -10.92; Mo 0.48 3.69 -13.12; Mo -1.80 -4.17 12.88; Mo -4.05 -0.83 -13.12; Si 0.47 1.39 13.74; Si 4.99 3.73 12.34; Si 0.48 -3.13 13.74; Si -1.79 -1.85 13.95; Si -1.79 2.67 13.95; Si 2.74 -1.85 13.95; Si 2.74 2.67 13.95; Mo 5.00 3.69 -13.12; Si -4.05 -3.13 13.74; Si 5.00 1.39 13.74; Mo -6.33 -4.17 12.88"}, "run_times": ["relaxations with the learned potential PET-MAD, which propose the guest's sites, 4 runs (81 to 168 atoms): 119 to 705 s each on 16 vCPUs (AMD EPYC, Intel Xeon).", "r²SCAN relaxation in our DFT code, 22 runs (81 to 169 atoms): 50 to 502 s each on 8 vCPUs (AMD EPYC, Intel Xeon).", "r²SCAN single point, with a search for lower electronic states, in our DFT code, 5 runs (81 to 82 atoms): 267 to 437 s each on 8 vCPUs (AMD EPYC).", "PBEsol stresses of the perfect crystal, for its lattice, in our DFT code (3 atoms): 20 s on 16 vCPUs (AMD EPYC).", "PBEsol single point, with a search for lower electronic states, in our DFT code, 4 runs (81 to 82 atoms): 125 to 253 s each on 8 vCPUs (AMD EPYC).", "RPBE stresses of the perfect crystal, for its lattice, in our DFT code (3 atoms): 19 s on 16 vCPUs (AMD EPYC).", "RPBE single point, with a search for lower electronic states, in our DFT code, 4 runs (81 to 82 atoms): 143 to 227 s each on 8 vCPUs (AMD EPYC).", "r²SCAN single point, with a search for lower electronic states, in our DFT code, 5 runs (168 to 169 atoms): 41 to 57 s each on one H200.", "r²SCAN single point, with a search for lower electronic states, in our DFT code, 7 runs (168 to 433 atoms): 49 to 83 s each on one H100.", "PBEsol single point, with a search for lower electronic states, in our DFT code, 7 runs (168 to 433 atoms): 26 to 45 s each on one H100.", "RPBE single point, with a search for lower electronic states, in our DFT code, 6 runs (168 to 433 atoms): 26 to 52 s each on one H100.", "RPBE single point, with a search for lower electronic states, in our DFT code (168 atoms): 28 s on one H200.", "r²SCAN relaxation in our DFT code, 7 runs (168 to 433 atoms): 14 to 21 s each on one H100.", "rev-vdW-DF2 stresses of the perfect crystal, for its lattice, in our DFT code (3 atoms): 36 s on 16 vCPUs (Intel Xeon).", "rev-vdW-DF2 single point, with a search for lower electronic states, in our DFT code, 2 runs (81 to 82 atoms): 183 to 313 s each on 8 vCPUs (AMD EPYC, Intel Xeon).", "rev-vdW-DF2 single point, with a search for lower electronic states, in our DFT code, 2 runs (432 to 433 atoms): 29 to 45 s each on one H100."]}